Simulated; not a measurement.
{"formula": "AuZr4N3", "space_group": "P6_3/mmc", "property": "Bader charges", "method": {"name": "r²SCAN, with Bader's analysis of the density", "program": "our DFT code", "known_error": "In our tests on over 100 crystals, our DFT code's and VASP's mean charges of an element differed by 0.01 e in the median, and by about 0.3 e at most, in perchlorates, where our DFT code's match a calculation with all the electrons."}, "notes": ["Sites are numbered by element in the order of the structure's list, and are given only where an element's atoms differ by 0.05 e or more.", "A Bader charge is not an oxidation state: in a salt it's usually smaller, and in an alloy it also counts how the atoms share the space.", "Our own script averages the atoms' charges, and gives any maximum of the density on a bond between two like atoms of a non-metal or metalloid to those atoms.", "Electrons between the atoms, as in an electride, count as an atom's unless the density has a maximum there.", "The values leave out spin–orbit coupling."], "structure": {"cell": {"a": 3.268, "c": 24.647}, "sites": [["Au", "2c", "1/3", "2/3", 0.25], ["Zr", "4e", 0, 0, 0.1582], ["Zr", "4f", "1/3", "2/3", 0.0547], ["N", "2a", 0, 0, 0], ["N", "4f", "1/3", "2/3", 0.6068]], "relaxed_in": "r²SCAN", "starting_structure": "a calculated one from the Open Quantum Materials Database"}, "values": {"mean_charges_e": {"Au": -1.46, "Zr": 1.84, "N": -1.97}, "charges_of_unlike_sites_e": {"Zr1": 1.71, "Zr2": 1.98}, "mean_basin_volumes_Å3": {"Au": 26.1, "Zr": 12.5, "N": 12.7}}, "ground_state": {"method": "r²SCAN", "program": "our DFT code", "energy_above_hull_meV_per_atom": 74, "magnetic_order": "none"}, "run_times": {"this_property": ["Our DFT code, r²SCAN single point with Bader charges (16 atoms, 450 k-points): 24 s on 4 vCPUs (AMD EPYC)."]}}